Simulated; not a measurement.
{"material": "amorphous Sn₆₀In₄₀ oxide", "family": "amorphous oxide semiconductors", "design": {"base": "Sn", "second": "In", "second_percent": 40, "third": null, "third_percent": 0, "fourth": null, "fourth_percent": 0}, "nominal_atomic_percent": {"In": 14.29, "O": 64.29, "Sn": 21.43}, "method": "One cell of this glass, which learned potentials quenched from the melt and DFT then relaxed. One cell's values scatter about the glass's. Springs kept the hot anions from pairing. So fast a quench leaves more disorder than a real glass has, and the composition may really crystallise or unmix. VASP then calculated the cells in r²SCAN+rVV10 at one k-point, without spin. A learned potential proposes how the ions follow a strain or a field, and directions in which it slides are pinned. That can leave one cell's modulus a fifth too high. The moduli are Voigt's averages, an upper bound. Neighbours are counted within 1.32 times the cation's usual distance to its three nearest anions, and their means are over the cations. The mean bond length averages each kind of bond's median. The formation energy is from the elements' crystals and molecules, with no correction. The electrons' responses are plain r²SCAN's. The spectrum is of independent electrons on a finer mesh, with the empty bands raised by HSE06's shift. Tauc's line is fitted where α is 30,000 to 200,000 per cm, and no gap is given where it ends well below the cells' lowest transitions. The index is at 633 nm, from ε∞ in a finite field, with that spectrum's dispersion.", "check_against_measurements": {"summary": "Against measurements on dense films and bulk glasses of oxides and oxynitrides, this method's mean error, and its root-mean-square error in a change, were: density 1% low and 5% (45 cases); Young's modulus 18% low and 21% (29 cases); index 1% high and 3% (34 cases); dielectric constant κ 3% low and 37% (76 cases); Tauc gap 13% low and 23% (31 cases, and 1 with no value). Over amorphous materials of all sorts, they were 1% high and 2% for 50 bond lengths, and 1% high and 13% for 53 coordination numbers. No formation energy or thermal conductivity was compared.", "properties": {"density": {"bar": "met", "least_change_taken_as_resolved": "12%"}, "Young's modulus": {"bar": "missed, with an error in a change of 21% (23% among films), against a bar of 11% and 64% for predicting no change", "least_change_taken_as_resolved": "26%"}, "refractive index": {"bar": "missed, with an error in a change of 4.1% among films, against a bar of 3.5% and 19% for predicting no change", "least_change_taken_as_resolved": "7%"}, "dielectric constant κ": {"bar": "missed, with an error in a change of 37% (45% among films), against a bar of 15% and 90% for predicting no change", "least_change_taken_as_resolved": "57%"}, "mean bond length": {"bar": "missed, with an error in a change of 2.7% among films, against a bar of 2% and 22% for predicting no change", "least_change_taken_as_resolved": "4%"}, "mean coordination number": {"bar": "missed, with an error in a change of 13% (15% among films), against a bar of 10% and 69% for predicting no change", "least_change_taken_as_resolved": "17%"}}}, "atoms_in_the_cell": {"In": 14, "O": 63, "Sn": 21}, "density_g_per_cm3": 6.742, "youngs_modulus_gpa": 119.228, "mean_coordination": 5.8, "mean_bond_length_angstrom": 2.105, "formation_energy_ev_per_atom": -1.768, "static_dielectric_constant": 14.872, "bulk_modulus_gpa": 114.817, "shear_modulus_gpa": 44.926, "hse06_gap_between_levels_at_gamma_ev": 2.095, "failures": [], "structure_from_the_learned_potential": {"cubic_cell_side_angstrom": 10.808, "positions_angstrom": {"In": [[3.88, 2.945, 10.391], [2.194, 1.734, 2.956], [10.506, 6.148, 0.997], [3.594, 10.465, 0.916], [2.94, 6.24, 1.18], [4.12, 1.988, 5.608], [9.346, 1.818, 8.19], [9.459, 4.996, 5.216], [0.173, 10.018, 1.257], [0.174, 5.516, 8.89], [6.636, 9.616, 3.154], [1.896, 0.663, 9.036], [7.804, 4.398, 0.085], [5.425, 6.9, 9.858]], "O": [[0.881, 7.593, 8.086], [0.646, 4.189, 5.158], [3.833, 7.922, 0.031], [2.257, 6.395, 5.723], [2.911, 0.557, 4.621], [8.808, 8.986, 8.043], [4.621, 0.463, 6.958], [8.832, 3.279, 3.995], [5.567, 2.788, 9.104], [5.471, 2.077, 3.974], [6.53, 2.933, 1.103], [7.679, 0.513, 8.021], [3.805, 7.495, 8.133], [8.174, 1.066, 5.228], [3.997, 4.461, 0.996], [7.069, 9.219, 5.208], [9.981, 10.203, 3.188], [2.493, 9.733, 8.006], [10.39, 4.34, 10.6], [1.143, 1.206, 1.255], [7.545, 5.139, 8.925], [10.36, 3.529, 7.686], [3.289, 3.699, 6.427], [10.715, 1.051, 9.537], [7.97, 8.215, 2.332], [8.714, 5.374, 1.743], [10.244, 0.294, 6.765], [2.91, 6.992, 3.146], [8.447, 2.517, 10.017], [9.659, 6.74, 9.865], [10.748, 7.995, 1.892], [0.444, 1.543, 4.239], [7.783, 4.286, 6.264], [7.26, 7.819, 9.951], [5.248, 5.517, 6.073], [9.773, 8.742, 5.488], [2.14, 9.929, 2.42], [4.725, 5.182, 8.758], [4.687, 9.757, 2.596], [1.702, 9.788, 10.539], [6.243, 5.852, 0.718], [0.028, 6.628, 4.346], [1.916, 4.94, 8.08], [8.121, 6.531, 4.405], [5.718, 7.39, 3.484], [1.845, 1.472, 6.995], [1.926, 2.727, 9.78], [7.528, 0.63, 2.636], [1.629, 9.09, 5.239], [6.745, 7.231, 7.28], [5.718, 9.587, 8.575], [8.991, 10.406, 0.243], [5.933, 2.649, 6.537], [4.427, 8.489, 5.435], [6.472, 0.221, 10.524], [3.87, 1.794, 1.58], [1.248, 5.126, 2.077], [3.889, 0.721, 9.871], [9.521, 2.09, 1.616], [1.521, 6.573, 10.486], [3.102, 3.622, 3.616], [9.829, 6.242, 6.989], [6.269, 4.55, 3.462]], "Sn": [[2.229, 8.175, 9.433], [7.053, 2.986, 4.857], [7.081, 6.26, 2.507], [6.312, 7.193, 5.372], [9.592, 8.17, 3.536], [0.523, 7.544, 6.162], [7.8, 1.34, 0.769], [7.756, 9.693, 9.636], [1.358, 3.412, 6.882], [0.137, 2.493, 0.114], [1.851, 5.34, 3.965], [4.973, 3.361, 2.442], [3.223, 8.91, 3.782], [9.341, 1.324, 3.53], [6.232, 4.302, 7.646], [8.475, 10.143, 6.345], [5.641, 0.851, 8.675], [8.388, 6.973, 8.355], [3.535, 5.688, 7.131], [4.28, 9.306, 7.222], [1.085, 0.199, 5.594]]}}, "structure_relaxed_by_dft": {"cubic_cell_side_angstrom": 10.796, "positions_angstrom": {"In": [[3.874, 2.942, 10.378], [2.207, 1.712, 2.946], [10.495, 6.136, 0.994], [3.618, 10.412, 0.888], [2.951, 6.245, 1.181], [4.114, 1.974, 5.596], [9.311, 1.855, 8.164], [9.444, 4.982, 5.217], [0.178, 10.008, 1.248], [0.173, 5.5, 8.874], [6.631, 9.64, 3.177], [1.876, 0.661, 9.018], [7.771, 4.4, 0.087], [5.412, 6.913, 9.843]], "O": [[0.866, 7.589, 8.077], [0.647, 4.177, 5.152], [3.83, 7.972, 0.038], [2.254, 6.383, 5.72], [2.919, 0.516, 4.609], [8.803, 8.977, 8.041], [4.629, 0.455, 6.942], [8.829, 3.276, 3.987], [5.567, 2.783, 9.096], [5.472, 2.043, 3.962], [6.511, 2.93, 1.107], [7.661, 0.517, 8.012], [3.797, 7.486, 8.133], [8.167, 1.06, 5.217], [3.98, 4.453, 1.002], [7.043, 9.216, 5.228], [9.994, 10.199, 3.194], [2.479, 9.725, 7.967], [10.378, 4.338, 10.586], [1.143, 1.211, 1.251], [7.537, 5.137, 8.915], [10.36, 3.549, 7.681], [3.298, 3.695, 6.413], [10.684, 1.078, 9.509], [7.949, 8.217, 2.357], [8.694, 5.371, 1.739], [10.233, 0.305, 6.761], [2.895, 6.993, 3.143], [8.408, 2.525, 9.993], [9.65, 6.732, 9.858], [10.73, 7.988, 1.878], [0.46, 1.543, 4.236], [7.804, 4.227, 6.292], [7.255, 7.813, 9.955], [5.256, 5.51, 6.074], [9.753, 8.738, 5.481], [2.143, 9.912, 2.391], [4.724, 5.173, 8.757], [4.693, 9.732, 2.584], [1.677, 9.786, 10.502], [6.215, 5.861, 0.725], [0.026, 6.619, 4.33], [1.923, 4.937, 8.075], [8.1, 6.51, 4.418], [5.689, 7.363, 3.487], [1.85, 1.469, 6.977], [1.923, 2.728, 9.755], [7.538, 0.639, 2.633], [1.617, 9.066, 5.224], [6.728, 7.229, 7.286], [5.71, 9.564, 8.578], [8.986, 10.395, 0.244], [5.917, 2.638, 6.532], [4.416, 8.474, 5.428], [6.456, 0.214, 10.526], [3.876, 1.773, 1.568], [1.246, 5.111, 2.074], [3.88, 0.711, 9.843], [9.514, 2.096, 1.603], [1.537, 6.569, 10.472], [3.104, 3.608, 3.617], [9.812, 6.24, 6.976], [6.263, 4.53, 3.47]], "Sn": [[2.216, 8.174, 9.413], [7.05, 2.959, 4.856], [7.064, 6.253, 2.514], [6.303, 7.185, 5.369], [9.588, 8.169, 3.526], [0.518, 7.532, 6.15], [7.788, 1.346, 0.765], [7.752, 9.685, 9.631], [1.368, 3.409, 6.874], [0.145, 2.499, 0.115], [1.848, 5.333, 3.959], [4.962, 3.35, 2.448], [3.216, 8.913, 3.777], [9.349, 1.335, 3.518], [6.228, 4.289, 7.642], [8.466, 10.135, 6.349], [5.632, 0.847, 8.666], [8.378, 6.966, 8.351], [3.538, 5.676, 7.125], [4.28, 9.293, 7.213], [1.084, 0.188, 5.588]]}}, "run_times": ["melt and quench on the learned potential PET-MAD-S 1.6, 6 runs (98 atoms): 6,487 to 17,999 s each on 4 vCPUs (AMD EPYC).", "r²SCAN+rVV10 relaxation in VASP, 6 runs (98 atoms): 391 to 2,190 s each on 16 vCPUs (AMD EPYC, Intel Xeon).", "r²SCAN response to a field in VASP, 4 runs (98 atoms): 2,115 to 4,206 s each on 16 vCPUs (AMD EPYC).", "r²SCAN+rVV10 force constants in VASP, 4 runs (98 atoms): 833 to 1,812 s each on 16 vCPUs (AMD EPYC, Intel Xeon).", "r²SCAN+rVV10 elastic constants in VASP, 6 runs (98 atoms): 1,360 to 2,869 s each on 16 vCPUs (AMD EPYC, Intel Xeon).", "HSE06 levels in VASP, 4 runs (98 atoms): 225 to 320 s each on 16 vCPUs (AMD EPYC, Intel Xeon).", "r²SCAN optical spectrum in VASP, 4 runs (98 atoms): 1,188 to 1,958 s each on 16 vCPUs (AMD EPYC, Intel Xeon)."]}